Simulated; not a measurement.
{"formula": "RbPSe6", "space_group": "Pca2_1", "property": "surface energy and band edges", "of": {"face": "(0 0 1)", "terminations": ["half a plane of Rb, with Se at 1.25 Å beneath it as cut", "half a plane of Rb, with Se at 0.60 Å beneath it as cut"]}, "method": {"name": "r²SCAN+rVV10 on a slab", "program": "dft"}, "notes": ["The cut leaves half of one plane on each side, and a face that ends in a whole plane can have very different values.", "The cut breaks 14.9 Rb–Se (3.42 to 3.98 Å) bonds per nm², for the two new faces together.", "The slab's two sides differ, so its energy and stress are their means, and any pair of numbers is in the order of the terminations.", "The slab is bare and stoichiometric. A learned potential (PET-OMat) chose its cut.", "The remaining notes are on the crystal's structure and ground state.", "The gap in r²SCAN+rVV10 is typically 20 to 30% too narrow, by our tests."], "caution": "Some of these results are doubtful; see the notes after them.", "structure": {"cell": {"a": 11.792, "b": 6.852, "c": 11.414}, "sites": [["Rb", "4a", 0.1317, 0.185, 0], ["P", "4a", 0.1659, 0.7714, 0.3091], ["Se", "4a", 0.0833, 0.6735, 0.1348], ["Se", "4a", 0.1051, 0.2559, 0.6889], ["Se", "4a", 0.1246, 0.0749, 0.3384], ["Se", "4a", 0.1297, 0.9327, 0.6098], ["Se", "4a", 0.1354, 0.5629, 0.4477], ["Se", "4a", 0.1456, 0.7352, 0.7798]], "relaxed_in": "r²SCAN+rVV10", "starting_structure": "a measured one from the Crystallography Open Database", "slab": {"atoms": 64, "thickness_A": 22.8, "surface_cell": {"a": 6.85, "b": 11.79, "gamma": 90.0}}}, "values": {"mean_surface_energy_J_per_m2": null, "ionisation_energy_eV": null, "electron_affinity_eV": null}, "ground_state": {"method": "r²SCAN+rVV10", "program": "dft", "energy_above_hull_meV_per_atom": 0, "magnetic_order": "none"}, "notes_on_the_results": {"notes": ["As cut, the slab has an electric field inside, from a polar cut or from charge that passes between its sides, and it wasn't relaxed. Another termination of this face needn't have one. Such a field tilts a slab's levels, and makes its energy depend on its thickness. So its figures are unreliable, and none is given as a value."], "on_the_method": {"known_error": "None applies, since it gives no value."}}, "run_times": {"this_property": ["The learned potential PET-OMat, first guess at the structure, which DFT may not use (32 atoms): 11 s on 4 vCPUs (AMD EPYC).", "The learned potential PET-OMat, screening and relaxations of candidate slabs, 6 runs: from 84 s (at most 128 atoms, 1 face) to 11 min (at most 128 atoms, 13 faces) on 16 vCPUs, summing to 24 min.", "r²SCAN+rVV10 relaxation in a fixed cell, 4 runs (4 k-points, cell with vacuum): from 84 s (64 atoms, 11 steps) to 3.7 min (96 atoms, 7 steps) on 16 vCPUs, summing to 9.6 min.", "r²SCAN+rVV10 single point, 22 runs: from 12 s (32 atoms, 18 k-points) to 16 min (160 atoms, 20 k-points, cell with vacuum) on 16 vCPUs, summing to 62 min.", "r²SCAN+rVV10 single point (32 atoms, 16 k-points): 90 s on 4 vCPUs (Intel Xeon).", "r²SCAN+rVV10 single point with band energies, 2 runs (96 atoms, bands at 12 k-points, cell with vacuum): 3.0 min (9 k-points) and 3.8 min (4 k-points) on 16 vCPUs (AMD EPYC).", "r²SCAN+rVV10 single point with band energies, 2 runs (32 atoms, 12 k-points, bands at 1 k-point): 53 to 62 s each on 4 vCPUs (Intel Xeon).", "HSE06 single point with band energies (32 atoms, 8 k-points, bands at 4 k-points): 2.5 min on 32 vCPUs (Intel Xeon).", "HSE06 single point, 2 runs (64 atoms, 4 k-points, cell with vacuum): 8.0 to 13 min each on 16 vCPUs (Intel Xeon).", "Together these used 35 vCPU-hours.", "These runs were for 7 cuts of its faces together."]}}